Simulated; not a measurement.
{"formula": "Co(O2)F2", "space_group": "P2/c", "property": "electronic permittivity and Born charges", "method": {"name": "HSE06 perturbation theory, with the ions held, on the structure from r²SCAN+U+rVV10 (U = 2.3 eV on Co), in its magnetic order and averaged over that order's domains", "program": "dft", "known_error": "In our tests of HSE06 on 15 magnetic insulators, beside four in which it gave no value or didn't finish, the electronic permittivity was typically 6% from the measured one, and no crystal's mean error was much over 10%, except in two compounds of Eu, whose values were 20 and 51% too high, but no tested crystal was made of layers or chains."}, "notes": ["The indices and the reflectance, at normal incidence, hold well below the gap and above the vibrations, and the polarisability is by Clausius and Mossotti's relation. A single permittivity is a mean over directions, and the single index and the reflectance follow from the mean electronic permittivity. The principal indices are listed lowest first, and the birefringence is their spread.", "Tensors have x along a and y in the plane of a and b, and a Born tensor is that of the atom at its site's listed position, with a row for each direction of the field.", "The structure's stability wasn't tested in HSE06.", "The remaining notes are on the crystal's structure and ground state.", "A non-collinear magnetic order, of which none was calculated, may be lower.", "In our tests on oxides, the gap in r²SCAN with a U missed measured ones by 0.5 eV on average, and was about as often too wide as too narrow.", "r²SCAN+U+rVV10 can choose the wrong magnetic order, or give one to a crystal that really has none."], "caution": "The crystal's structure or ground state is in some doubt; see the notes after the results.", "structure": {"cell": {"a": 7.943, "b": 3.14, "c": 5.45, "beta": 90.67}, "sites": [["Co", "2e", 0, 0.2494, 0.25], ["O", "4g", 0.4241, 0.3078, 0.2481], ["F", "4g", 0.1192, 0.25, 0.9187]], "relaxed_in": "r²SCAN+U+rVV10 (U = 2.3 eV on Co)", "starting_structure": "a calculated one from the Alexandria database"}, "values": {"electronic_permittivity": 2.07, "refractive_index": 1.44, "principal_refractive_indices": [1.43, 1.443, 1.445], "birefringence": 0.015, "reflectance_below_the_gap": 0.032, "electronic_polarisability_Å3_per_formula_unit": 4.27, "electronic_permittivity_tensor": [[2.04, 0, 0], [0, 2.08, 0], [0, 0, 2.09]], "born_charges_e": [{"site": "Co", "mean": 2.13, "tensor": [[1.6, 0, -0.01], [0, 2.39, 0], [-0.01, 0, 2.4]]}, {"site": "O", "mean": 0.0, "tensor": [[-0.02, -0.01, 0], [-0.06, 0, 0], [0, 0, 0]]}, {"site": "F", "mean": -1.06, "tensor": [[-0.79, 0, 0], [0, -1.2, 0], [0, 0, -1.2]]}]}, "ground_state": {"method": "r²SCAN+U+rVV10", "program": "dft", "energy_above_hull_meV_per_atom": 8, "magnetic_order": "antiferromagnetic"}, "notes_on_the_results": {"notes": ["Light that passes straight through the layers has indices of 1.443 and 1.445, which differ by 0.002.", "The remaining notes are on the crystal's structure and ground state.", "The crystal's relaxation began in space group P-1 with 5 atoms in the primitive cell, and didn't keep that symmetry.", "The crystal holds O₂ or O₃ units that are hardly reduced. They gain from oxygen's fitted energy without having reacted, so it looks more stable than it is."]}, "run_times": {"this_property": ["HSE06 single point (20 atoms, 18 k-points, spin-polarised): 13 min on 16 vCPUs (Intel Xeon).", "HSE06 DFPT permittivity and Born charges with their ground state (20 atoms, 18 k-points, further k-points of its own for the field's response, spin-polarised): 16 min on 32 vCPUs (Intel Xeon).", "Together these used 12 vCPU-hours."]}}